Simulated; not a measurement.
{"formula": "Y3RhSi3", "space_group": "C2/m", "property": "plasma frequency and Fermi velocity", "method": {"name": "r²SCAN", "program": "The DFT code and BoltzTraP2 26.3.1", "known_error": "In our tests on 28 metals, its plasma frequencies missed the measured ones by 13% in the median and were mostly too high, most of all in the magnets Fe and FeSn, at 1.7 and 2.6 times the measured."}, "notes": ["BoltzTraP2 interpolated the bands from 614 irreducible k-points. The sums over the Fermi surface are at 300 K, without spin–orbit coupling. The plasma frequency is Drude's, unscreened. All electrons are taken to have one mean free path λ, which isn't calculated. Correlations that make electrons heavier are left out."], "caution": "The crystal's structure or ground state is in some doubt; see the notes after the results.", "values": {"plasma_frequency_eV": 2.21, "rms_fermi_velocity_1e5_m_per_s": 2.72, "resistivity_times_mean_free_path_1e-16_ohm_m2": 29.0, "lowest_plasma_frequency_eV": 1.91, "highest_plasma_frequency_eV": 2.52, "resistivity_times_mean_free_path_along_best_axis_1e-16_ohm_m2": 22.1, "resistivity_times_mean_free_path_along_worst_axis_1e-16_ohm_m2": 38.1}, "structure": {"cell": {"a": 10.578, "b": 4.227, "c": 13.568, "beta": 110.87}, "sites": [["Y", "4i", 0.0228, 0, 0.376], ["Y", "4i", 0.1019, 0, 0.9211], ["Y", "4i", 0.2433, 0, 0.2277], ["Rh", "4i", 0.2528, 0, 0.5834], ["Si", "4i", 0.3681, 0, 0.4562], ["Si", "4i", 0.3865, 0, 0.9243], ["Si", "4i", 0.4518, 0, 0.7628]], "relaxed_in": "r²SCAN", "starting_structure": "a calculated one from the Materials Project"}, "ground_state": {"method": "r²SCAN", "program": "dft", "energy_above_hull_meV_per_atom": 0, "magnetic_order": "none"}, "notes_on_the_results": {"notes": ["The plasma frequency is 2.52 eV at 15° from c, 2.16 at 15° from the normal to the bc plane and 1.91 along b, with a root mean square of 2.21.", "The resistivity times λ is 22.1 × 10⁻¹⁶ Ω m² at 10° from c, 31.3 at 10° from the normal to the bc plane and 38.1 along b, with a harmonic mean of 29.0.", "The remaining notes are on the crystal's structure and ground state.", "Learned potentials relaxed some other structures of this formula and put them higher, and DFT didn't calculate them, so one may still be lower."]}, "run_times": {"this_property": ["r²SCAN single point with band energies, 5 runs (14 atoms, 180 k-points): from 7 s (bands at 82 k-points) to 40 s (bands at 614 k-points) on 16 vCPUs, summing to 1.9 min.", "BoltzTraP2, band interpolation and Boltzmann transport, 3 runs (14 atoms, 9 bands): from 2 s (82 irreducible k-points) to 3 s (614 irreducible k-points) on 4 vCPUs (Intel Xeon), summing to 8 s.", "Together these used 31 vCPU-minutes."]}}